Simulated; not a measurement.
{"formula": "Ta3ReRu", "space_group": "P4/mmm", "property": "magnetic ground state among collinear orders", "method": {"name": "r²SCAN", "program": "dft", "known_error": "On metals with no moment on V to Ni or in an f shell in our tests, it told rightly whether a magnet has a net moment or is an antiferromagnet in 4 of 7, gave moments to 7 of 18 that have no magnetic order, and made weak magnets' moments several times too large. Its competing phases and elements may have used any of our builds. Put on one zero, their energies agreed within 0.13 meV per atom in nine of ten, but about one magnetic run in fifty ended in another state."}, "notes": ["The moments are spins alone, and a site's is that within a sphere whose radius is about 0.4 of its atom's shortest bond.", "The values with spin–orbit coupling rest on a further run, with no atom moved and the spins started along c. All the others leave it out.", "The polarisation is averaged over about 0.1 eV.", "The magnetic orders were compared without spin–orbit coupling, which is strong on Ru, and can change which is lowest."], "caution": "Some of these results are doubtful; see the notes after them.", "values": {"magnetic_order": "ferromagnetic", "kind_of_order_is_decided_in_this_method": false, "net_moment_μB_per_formula_unit": 0.26, "magnetisation_T": 0.037, "site_moments_μB": {"Ru": 0.31}, "spin_polarisation_at_fermi_level_percent": 23, "with_spin_orbit": {"sizes_of_spin_moments_μB": {"Ru": 0.32}, "net_spin_moment_μB_per_formula_unit": 0.29}, "without_it_on_the_same_k_points": {"sizes_of_spin_moments_μB": {"Ru": 0.33}, "net_spin_moment_μB_per_formula_unit": 0.28}, "list_of_orders": [{"order": "spins opposed in none of the Ru–Ru pairs at 3.10 Å and all at 12.98 Å", "energy_meV_per_magnetic_atom": -0.3}, {"order": "parallel spins", "energy_meV_per_magnetic_atom": 0}, {"order": "spins opposed in all of the Ru–Ru pairs at 3.10 Å and all at 12.98 Å", "energy_meV_per_magnetic_atom": 1.7}, {"order": "spins opposed in all of the Ru–Ru pairs at 3.10 Å and none at 12.98 Å", "energy_meV_per_magnetic_atom": 2.1}]}, "structure": {"cell": {"a": 3.191, "c": 16.071}, "sites": [["Ta", "1a", 0, 0, 0], ["Ta", "1d", 0.5, 0.5, 0.5], ["Ta", "2g", 0, 0, 0.196], ["Ta", "2g", 0, 0, 0.3925], ["Re", "2h", 0.5, 0.5, 0.292], ["Ru", "2h", 0.5, 0.5, 0.0963]], "relaxed_in": "r²SCAN", "starting_structure": "a calculated one, made by putting other elements into a structure from the Materials Project or the Crystallography Open Database and relaxing it with the learned potential PET-OMat"}, "ground_state": {"method": "r²SCAN", "program": "dft", "energy_above_hull_meV_per_atom": 56}, "notes_on_the_results": {"notes": ["By their coarse meshes of k-points, the list's energies can be several meV off.", "The magnetic order is undecided, since the lowest states are too close to rank with confidence. The values are for one of them. DFT often gives a metal weak moments that the real one lacks, so this one's may not be real.", "This is the lowest state found from 13 collinear starts. The list's distances and energies, per Ru, are from rougher runs with fewer k-points, on the structure relaxed from parallel spins. With the two compared states relaxed and with the full k-points, the best other state lies 0.1 meV per Ru higher. The list leaves out the state without moments, which lies at +7.2."]}}